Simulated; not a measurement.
{"formula": "RuGa3", "space_group": "P4_2/mnm", "property": "point defect", "of": {"defect": "Al on Ga's site", "site": ["Ga", "8j", 0.3455, 0.3455, 0.2655]}, "method": {"name": "r²SCAN supercell at one k-point, searched from several starting structures in PBEsol, corrected for its size, and set against HSE06's band edges", "program": "VASP 6.6.1, with our DFT code for the band edges and the permittivity, and pydefect 0.10.1 for the correction", "known_error": "This sort of defect wasn't checked systematically, but donors' levels deeper than 0.1 eV were 0.4 eV from measured ones on average, and anion vacancies' 0.6 eV; formation energies were 0.5 eV off for Schottky and Frenkel pairs, nearly all in halides, and a like calculation of neutral oxygen vacancies was 0.8 eV off."}, "notes": ["The remaining notes are on the crystal's structure and ground state.", "In an intermetallic compound, boride, carbide or silicide of a transition metal, the gap in r²SCAN can be too wide as well as too narrow."], "caution": "Some of these results are doubtful; see the notes after them.", "structure": {"cell": {"a": 6.461, "c": 6.727}, "sites": [["Ru", "4f", 0.1598, 0.1598, 0], ["Ga", "4c", 0, 0.5, 0], ["Ga", "8j", 0.3455, 0.3455, 0.2655]], "relaxed_in": "r²SCAN", "starting_structure": "a measured one from the Crystallography Open Database"}, "values": {"host_band_gap_eV": 0.8, "stable_charges": [0], "transition_levels": [], "formation_energy_with_fermi_level_at_valence_band_top_eV": {"0": 0.16, "-2": 2.26}, "formation_energy_with_fermi_level_in_mid_gap_eV": 0.16, "growth_for_these_energies": {"favours_the_defect": "most", "chemical_potentials_from_elements_at_0_K_eV": {"Al": -0.36, "Ga": 0.0}, "in_equilibrium_with": ["elemental Ga", "solid RuAl₂ from the Materials Project"]}}, "ground_state": {"method": "r²SCAN", "program": "our DFT code", "energy_above_hull_meV_per_atom": 0, "magnetic_order": "none"}, "notes_on_the_results": {"notes": ["Charges from +2 to −2 were calculated, in a supercell of 64 atoms whose images lie 11.3 Å apart. There, at one mean-value k-point, away from Γ, VASP relaxed 16 defect structures with PBEsol, and then, with r²SCAN, the best at each charge that the defect held. A relaxation stops, often at its first step in the second functional, once it is predicted to gain under 4 meV more in the first or 8 meV in the second, and that gain is counted. One that runs out of steps may have up to 50 meV left. The size correction (after Kumagai and Oba) uses a static permittivity of 31 to 40 by axis. Of two sites it is on the one that is lowest at a charge of 0, by 0.14 eV in PBEsol. Its other charges were started only there, and on another site its levels may differ.", "Aligned by the mean electrostatic potential, HSE06's valence-band top lies 0.12 eV below r²SCAN's, and its conduction-band bottom 0.09 eV above r²SCAN's, whose gap is 0.59 eV with the supercell's settings. Unless it is said below, a deep level stays put while those edges move, so its depth changes by that edge's shift.", "The defect is neutral at every Fermi level, with no level in the gap. No negative state was found to be stable in the gap (though the crossing (0/−2) lies only 0.25 eV inside the conduction band).", "At a charge of 0, it has 3 Ru at 2.46 to 2.56 Å and 3 Ga at 2.82 to 2.91 Å, where Ga had 3 Ru at 2.46 to 2.57 Å and 3 Ga at 2.82 to 2.91 Å.", "At a charge of −2, where it isn't stable, the last carriers may be the band's own, which only so small a cell holds near the defect. An electron that might trap itself beside it wasn't sought. Only the nearest neighbours are listed, so longer bonds may be left out."]}, "run_times": {"this_property": ["Our DFT code, r²SCAN single point (16 atoms, 36 k-points): 17 s on 4 vCPUs (Intel Xeon).", "Our DFT code, HSE06 single point with band energies (16 atoms, 54 k-points, bands at 5 k-points): 3.5 min on 16 vCPUs (Intel Xeon).", "Our DFT code, r²SCAN single point with band energies (16 atoms, 5×5×5 k-mesh, bands at 4 k-points): 21 s on 4 vCPUs (Intel Xeon Platinum 8259CL).", "Our DFT code, r²SCAN DFPT Γ-point phonons, permittivity and Born charges with their ground state (16 atoms, 5×5×5 k-mesh, further k-points of its own for the field's response): 2.9 min on 16 vCPUs (AMD EPYC).", "pydefect, finite-size charge corrections, 13 runs: 2 to 3 s each on 4 vCPUs (AMD EPYC), summing to 37 s.", "Its runs, timed or not, include those on the perfect crystal, and any on an element, but not those behind its hull of competing phases."]}}